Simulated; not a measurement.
{"formula": "CaBi6O4(PO4)4", "space_group": "P-1", "property": "Seebeck coefficient against doping and temperature", "of": {"carriers": "holes"}, "method": {"name": "Boltzmann equation at a constant relaxation time, on r²SCAN's bands with spin–orbit coupling", "program": "The DFT code and BoltzTraP2 26.3.1", "known_error": "In our only tests with gaps over 1 eV in r²SCAN, on three oxides and TiCoSb, whose gaps reach 2.2 eV, it fell short of all 14 measured coefficients, typically by a third. Our checks add no k-points between the lines that a note describes, so a value can occasionally be off by several times what they show, above all where many bands cross near an edge, as in a supercell."}, "notes": ["Each mass is that of one parabolic band with as many holes and the same conductivity or Seebeck coefficient.", "The values without an axis are for grains of all orientations side by side. In so low a symmetry the axes are the conductivity's principal ones, which are found anew at each doping and temperature.", "While one sign of carrier conducts, the coefficient depends on how the relaxation time changes with energy, and not on its length. The second set of values has scattering in proportion to the density of states, which in doped crystals missed measurements by more, nearly always falling short, and sometimes had the wrong sign.", "Doping only moves the Fermi level in the static crystal's bands, which is crude at 10²¹ per cm³. Phonon drag and polarons are left out, and whether the crystal can be so doped or so heated isn't calculated.", "The remaining notes are on the crystal's structure and ground state.", "With spin–orbit coupling a gap in r²SCAN is usually too narrow, so it needn't be nearer the real one than the gap without."], "caution": "Some of these results are doubtful; see the notes after them.", "structure": {"cell": {"a": 6.913, "b": 7.587, "c": 9.232, "alpha": 107.04, "beta": 93.77, "gamma": 112.47}, "sites": [["Ca", "1a", 0, 0, 0], ["Bi", "2i", 0.1895, 0.6973, 0.6748], ["Bi", "2i", 0.3372, 0.1327, 0.5123], ["Bi", "2i", 0.4315, 0.788, 0.0823], ["P", "2i", 0.0513, 0.2665, 0.7621], ["P", "2i", 0.3391, 0.3893, 0.2522], ["O", "2i", 0.0542, 0.7967, 0.4095], ["O", "2i", 0.1104, 0.8298, 0.146], ["O", "2i", 0.1205, 0.2432, 0.2692], ["O", "2i", 0.1491, 0.5008, 0.834], ["O", "2i", 0.225, 0.1846, 0.7603], ["O", "2i", 0.3192, 0.9079, 0.9015], ["O", "2i", 0.3446, 0.3136, 0.0794], ["O", "2i", 0.3589, 0.6086, 0.3078], ["O", "2i", 0.4472, 0.9713, 0.6349], ["O", "2i", 0.4798, 0.6212, 0.6483]], "relaxed_in": "r²SCAN", "starting_structure": "a measured one from the Crystallography Open Database"}, "values": {"net_doping_per_cm3": [1e+18, 1e+19, 1e+20, 1e+21], "seebeck_coefficient_microvolt_per_K": {"300 K": [722, 523, 325, 129], "600 K": [777, 579, 381, 183], "900 K": [812, 613, 415, 217]}, "seebeck_coefficient_with_scattering_by_density_of_states_microvolt_per_K": {"300 K": [685, 487, 291, 110], "600 K": [768, 569, 372, 179], "900 K": [808, 610, 412, 216]}, "seebeck_coefficient_by_axis_microvolt_per_K": {"best conducting": {"300 K": [725, 527, 328, 130], "600 K": [775, 576, 378, 178], "900 K": [805, 607, 408, 210]}, "second": {"300 K": [717, 519, 321, 126], "600 K": [778, 579, 381, 184], "900 K": [823, 625, 427, 232]}, "third": {"300 K": [720, 521, 323, 130], "600 K": [783, 585, 386, 190], "900 K": [813, 615, 416, 217]}}, "conductivity_over_relaxation_time_1e18_per_ohm_m_s": {"300 K": [0.0056, 0.056, 0.55, 4.5], "600 K": [0.0035, 0.035, 0.34, 3.0], "900 K": [0.0026, 0.026, 0.26, 2.4]}, "conductivity_over_relaxation_time_by_axis_1e18_per_ohm_m_s": {"best conducting": {"300 K": [0.0086, 0.086, 0.85, 7.1], "600 K": [0.0053, 0.053, 0.53, 4.6], "900 K": [0.0039, 0.039, 0.39, 3.6]}, "second": {"300 K": [0.0044, 0.044, 0.43, 3.5], "600 K": [0.0027, 0.027, 0.26, 2.3], "900 K": [0.0021, 0.021, 0.21, 1.9]}, "third": {"300 K": [0.0038, 0.038, 0.37, 2.9], "600 K": [0.0024, 0.024, 0.23, 2.1], "900 K": [0.0018, 0.018, 0.18, 1.7]}}, "fermi_level_below_the_valence_band_top_eV": {"300 K": [-0.17, -0.11, -0.04, 0.03], "600 K": [-0.38, -0.26, -0.14, -0.01], "900 K": [-0.61, -0.44, -0.26, -0.07]}, "conductivity_mass_in_electron_masses": {"300 K": [5.0, 5.0, 5.1, 6.3], "600 K": [8.2, 8.2, 8.3, 9.3], "900 K": [11, 11, 11, 12]}, "seebeck_mass_in_electron_masses": {"300 K": [5.9, 5.9, 5.8, 4.9], "600 K": [4.5, 4.5, 4.5, 4.1], "900 K": [3.9, 3.9, 3.9, 3.7]}, "highest_power_factor_over_relaxation_time_1e10_W_per_m_K2_s": {"300 K": 8.8, "600 K": 10, "900 K": 11}, "doping_at_that_power_factor_per_cm3": {"300 K": 5e+20, "600 K": 9e+20, "900 K": 1e+21}, "seebeck_coefficient_at_that_power_factor_microvolt_per_K": {"300 K": 191, "600 K": 192, "900 K": 217}, "gap_of_these_bands_eV": 3.61}, "ground_state": {"method": "r²SCAN", "program": "dft", "energy_above_hull_meV_per_atom": 0, "magnetic_order": "none"}, "notes_on_the_results": {"notes": ["The holes are so heavy that they may hop rather than move in bands, which the calculation assumes.", "The bands have a gap of 3.61 eV, against a gap of 4.16 eV without spin–orbit coupling.", "Within 0.3 eV of their top, the valence bands have maxima at a point near k = (0.33, 0.22, −0.29) (2 valleys), at the zone-boundary point k = (0, 0.5, 0) (one valley, 0.01 eV lower), at the zone-boundary point k = (0.5, 0, 0) (one valley, 0.08 eV lower) and at a point near k = (0.18, 0.08, 0.12) (2 valleys, 0.21 eV lower). Here k is in the reciprocal axes of the conventional cell. Valleys with a barrier of under 15 meV between them count as one. Where two bands cross, the interpolation can make the crossing look like a valley.", "The sums count the calculated bands' states within 1.2 eV of the band edges, with BoltzTraP2's limit on the Fermi function's argument (fd._FD_XMAX) set to 60. For the second set, our script finds the mean squared velocity at each energy in bins of 0.005 meV, on up to eight randomly shifted k-meshes.", "BoltzTraP2 interpolated the bands from 1,604 k-points that symmetry leaves distinct, and misses further points near the edges by about 1 meV. The crystal's lattice planes lie up to 8.6 Å apart, so each k-point near a band edge was put on a line of 16 across the zone, at right angles to those planes. As a check, the sums were repeated with lines of half as many, and with a Fourier series that is smoother from one line to the next, each time with other random shifts. That changes the given tables of Seebeck coefficients and conductivities by 2% or less, with a coefficient's size taken as at least 86 μV/K and at most 500.", "The highest power factor is sought among the dopings of 10¹⁷ to 10²¹ per cm³ that give the coefficient the carriers' own sign, and leave the Fermi level within 0.5 eV of the gap. At 900 K it is still rising at one of those limits.", "The remaining notes are on the crystal's structure and ground state.", "Without spin–orbit coupling, a wide gap in r²SCAN of an oxide of Bi is typically within about 10% of the measured edge of absorption."]}, "run_times": {"this_property": ["r²SCAN+SOC single point with band energies, 3 runs (31 atoms, 24 k-points): from 61 s (bands at 51 k-points) to 2.4 min (bands at 137 k-points) on 16 vCPUs (AMD EPYC), summing to 5.6 min.", "r²SCAN+SOC single point with band energies, 8 runs (31 atoms, 24 k-points): from 2.8 min (bands at 166 k-points) to 19 min (bands at 165 k-points) on 16 vCPUs (Intel Xeon), summing to 57 min.", "BoltzTraP2, band interpolation and Boltzmann transport, 3 runs (31 atoms, 21 bands): from 17 s (804 irreducible k-points) to 26 s (1,604 irreducible k-points) on 4 vCPUs (AMD EPYC), summing to 67 s.", "BoltzTraP2, band interpolation and search for valleys (31 atoms, 21 bands, 286 irreducible k-points): 2 s on 4 vCPUs (Intel Xeon).", "Together these used 17 vCPU-hours."]}}